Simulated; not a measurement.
{"formula": "Ni3Au2Sn2", "space_group": "R-3m", "property": "Mössbauer parameters", "of": {"nucleus": "119Sn"}, "method": {"name": "r²SCAN", "program": "dft", "known_error": "In our tests its isomer shifts missed 27 measured ones by 0.12 mm/s on average, and its splittings were typically a quarter off, and too large for tin(II)."}, "notes": ["The parameters are for atoms at rest. Velocities are for the γ ray of 23.87 keV. The splitting has the sign of eQVzz, for the excited level's tabulated quadrupole moment Q of −132 mb (Stone, IAEA, INDC(NDS)-0833, 2021).", "The isomer shift is against CaSnO₃ or SnO₂, from the density at the nucleus by a straight line that is fitted to the measured shifts of 27 sites. How well it ranks similar crystals hasn't been tested.", "Spin–orbit coupling is left out, which can move the gradients at and beside Au and Sn. In our tests it moved some heavy elements' by next to nothing, and Bi's in Bi₂Se₃ by over half."], "values": {"sites": {"Sn": {"isomer_shift_mm_per_s": 1.61, "quadrupole_splitting_mm_per_s": -1.12, "Vzz_1e21_V_per_m2": 13.5, "asymmetry": 0, "Vzz_axis": "along c (towards a neighbouring Ni)"}}}, "structure": {"cell": {"a": 4.318, "c": 20.423}, "sites": [["Ni", "3a", 0, 0, 0], ["Ni", "6c", 0, 0, 0.2643], ["Au", "6c", 0, 0, 0.1321], ["Sn", "6c", 0, 0, 0.3925]], "relaxed_in": "r²SCAN", "starting_structure": "a calculated one from the Alexandria database"}, "ground_state": {"method": "r²SCAN", "program": "dft", "energy_above_hull_meV_per_atom": 103, "magnetic_order": "none"}, "notes_on_the_results": {"notes": ["By Löwdin's projections, Sn's valence shell holds 1.49 s and 3.03 p electrons, of which the p orbital along the axis of Vzz holds 0.93 electrons, and the two across it 1.05 each on average. These counts move charge from anions to cations, so they compare only between sites with like neighbours, and to about 0.03 electron. In our tests an imbalance of under 0.2 electron followed the gradient poorly. In a few test crystals an s electron was worth about +3.6 mm/s of shift, and a p electron −0.4."]}, "run_times": {"this_property": ["r²SCAN single point with electric field gradients (7 atoms, 4,000 k-points): 18 s on 16 vCPUs (AMD EPYC).", "r²SCAN single point with electric field gradients (7 atoms, 2,048 k-points): 27 s on 4 vCPUs (AMD EPYC).", "r²SCAN single point (7 atoms, 864 k-points): 18 s on 4 vCPUs (AMD EPYC).", "Together these used 7.8 vCPU-minutes."]}}